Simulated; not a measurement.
{"formula": "MgAl2O4", "space_group": "Cmcm", "property": "point defect", "of": {"defect": "Cr on Mg's site"}, "method": {"name": "HSE06 supercell at one k-point, with the atoms held where r²SCAN left them after a search in PBEsol, and corrected for its size", "program": "VASP 6.6.1, with our DFT code for the band gap and the permittivities, and pydefect 0.10.1 for the correction", "known_error": "Twelve levels of V to Ni in five semiconductors, none an oxide or halide, lay 0.2 eV too near the valence band on average and up to 0.75."}, "notes": ["Charges from +4 to −2 were calculated, in a supercell of 112 atoms whose images lie 10.7 Å apart. There, at one mean-value k-point, away from Γ, VASP relaxed 43 defect structures with PBEsol, and then, with r²SCAN, the best at each charge that the defect held. A relaxation stops, often at its first step in the second functional, once it is predicted to gain under 4 meV more in the first or 8 meV in the second, and that gain is counted. One that runs out of steps may have up to 50 meV left. The size correction (after Kumagai and Oba) uses a static permittivity of 11.5 to 18.4 by axis.", "VASP then ran HSE06 on six of the defect's structures and on the perfect cell, with the atoms held. Those are the states that were stable in r²SCAN or might become so, and the hybrid hasn't tested any other charge. The valence-band top is the perfect cell's highest level, moved by r²SCAN's step from its k-point to the true top, and the gap of 7.1 eV is HSE06's by our DFT code.", "Only the nearest neighbours are listed, so longer bonds may be left out.", "The remaining notes are on the crystal's structure and ground state.", "The gap in r²SCAN is typically 20 to 30% too narrow, by our tests."], "caution": "Some of these results are doubtful; see the notes after them.", "structure": {"cell": {"a": 2.775, "b": 9.17, "c": 9.372}, "sites": [["Mg", "4c", 0, 0.1113, 0.25], ["Al", "8f", 0, 0.3656, 0.0731], ["O", "4a", 0, 0, 0], ["O", "4c", 0, 0.4518, 0.25], ["O", "8f", 0, 0.2699, 0.6101]], "relaxed_in": "r²SCAN", "starting_structure": "a calculated one from the Open Quantum Materials Database"}, "values": {"host_band_gap_eV": 7.12, "stable_charges": [2, 1, 0, -1], "transition_levels": [{"charges": "+2/+1", "above_valence_band_eV": 0.48, "below_conduction_band_eV": 6.64}, {"charges": "+1/0", "above_valence_band_eV": 3.39, "below_conduction_band_eV": 3.72}, {"charges": "0/-1", "above_valence_band_eV": 6.51, "below_conduction_band_eV": 0.6}]}, "ground_state": {"method": "r²SCAN", "program": "our DFT code", "energy_above_hull_meV_per_atom": 97, "magnetic_order": "none"}, "notes_on_the_results": {"notes": ["As the Fermi level rises through the gap, the defect's charge goes from +2 to +1, then 0, then −1. (+2/+1) lies 0.48 eV above the valence-band top and 6.64 eV below the conduction-band bottom. (+1/0) lies 3.39 eV above the valence-band top and 3.72 eV below the conduction-band bottom. (0/−1) lies 6.51 eV above the valence-band top and 0.60 eV below the conduction-band bottom.", "Counting from the valence-band top, the study from r²SCAN's energies, in the same gap, has (+3/+2) at 0.15 eV; (+2/+1) at 1.13 eV; (+1/0) at 3.85 eV; (0/−1) at 6.63 eV.", "At a charge of +2, with two unpaired electrons and 89% of the atoms' spin on one Cr, it has 7 O at 1.93 to 2.24 Å, where Mg had 6 O at 2.02 to 2.20 Å. At a charge of +1, with three unpaired electrons and 97% of the atoms' spin on one Cr, it has 5 O at 1.93 to 2.04 Å, where Mg had 6 O at 2.02 to 2.20 Å (of which 2 O are now 2.48 Å away), and lies 0.4 Å off the site. At a charge of 0, with four unpaired electrons and 97% of the atoms' spin on one Cr, it has 6 O at 1.99 to 2.40 Å, where Mg had 6 O at 2.02 to 2.20 Å. At a charge of −1, with five unpaired electrons and 95% of the atoms' spin on one Cr, it has 8 O at 2.18 to 2.64 Å, where Mg had 8 O at 2.02 to 2.56 Å.", "At a charge of +2 and 0 at least one starting structure didn't settle, or rearranged the whole cell, and is left out. Where Cr has a partly filled d or f shell, its levels are less sure, since its structures and spins are r²SCAN's, and a hybrid too can misplace such a shell.", "HSE06 often makes so wide a gap too narrow, by a few tenths of an eV or, in the widest, by over 2 eV, so levels may lie further from one edge or both than is given, and one just inside the true gap may be missed.", "The remaining notes are on the crystal's structure and ground state.", "The crystal lies 97 meV per atom above another structure of this formula, a measured one (COD 9005807) in space group Fd-3m."]}, "run_times": {"this_property": ["Our DFT code, r²SCAN single point (14 atoms, 80 k-points): 6 s on 4 vCPUs (AMD EPYC).", "Our DFT code, HSE06 single point with band energies (14 atoms, 40 k-points, bands at 3 k-points): 22 s on 16 vCPUs (AMD EPYC).", "Our DFT code, r²SCAN single point with band energies (14 atoms, 225 k-points, bands at 4 k-points): 14 s on 4 vCPUs (Intel Xeon).", "Our DFT code, r²SCAN DFPT Γ-point phonons, permittivity and Born charges with their ground state (14 atoms, 80 k-points, further k-points of its own for the field's response): 14 s on 16 vCPUs (AMD EPYC).", "pydefect, finite-size charge corrections, 41 runs: 2 to 3 s each on 4 vCPUs, summing to 99 s.", "Its runs, timed or not, include those on the perfect crystal, and the semilocal search for the defect's structures."]}}